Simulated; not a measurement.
{"formula": "BiGaCrO6", "space_group": "P4_2nm", "property": "effective masses", "method": {"name": "r²SCAN without spin–orbit coupling or phonons, as the bare bands' conductivity masses, averaged over each edge's carriers at 300 K", "program": "The DFT code and BoltzTraP2 26.3.1"}, "notes": ["A carrier's mass is the harmonic mean over directions.", "The distance to the next band is the least at one k-point, among the states within 0.1 eV of the edge.", "The moments are held in their order, which a real crystal may have lost at 300 K. Another order, even of nearly the same energy, can halve or double a heavy mass.", "Values are capped at 50 mₑ. A heavier mass is only rough, and the interpolation's noise can make it far too light.", "The remaining notes are on the crystal's structure and ground state.", "r²SCAN can choose the wrong magnetic order, or give one to a crystal that really has none."], "caution": "Some of these results are doubtful; see the notes after them.", "structure": {"cell": {"a": 4.605, "c": 9.289}, "sites": [["Bi", "2a", 0, 0, 0], ["Ga", "2a", 0, 0, 0.3336], ["Cr", "2a", 0, 0, 0.668], ["O", "4c", 0.1806, 0.1806, 0.5037], ["O", "4c", 0.1982, 0.1982, 0.8202], ["O", "4c", 0.209, 0.209, 0.1752]], "relaxed_in": "r²SCAN", "starting_structure": "a calculated one from the Alexandria database"}, "values": {"electron_mass_mₑ": 5.0, "electron_masses_by_direction_mₑ": {"in the ab plane": 3.4, "along c": "over 50"}, "electron_density_of_states_mass_mₑ": 8.8, "effective_density_of_conduction_states_at_300_K_per_cm3": 6.5e+20, "distance_to_the_next_conduction_band_of_its_spin_eV": 0.0, "hole_mass_mₑ": 9.5, "hole_masses_by_direction_mₑ": {"in the ab plane": 6.7, "along c": "over 50"}, "hole_density_of_states_mass_mₑ": 14, "effective_density_of_valence_states_at_300_K_per_cm3": 1.3e+21, "distance_to_the_next_valence_band_of_its_spin_eV": 0.0}, "ground_state": {"method": "r²SCAN", "program": "dft", "energy_above_hull_meV_per_atom": 157, "magnetic_order": "antiferromagnetic"}, "notes_on_the_results": {"notes": ["Electrons: 3.39 mₑ in the ab plane and 180 along c, with a harmonic mean of 5.04. Their density-of-states mass, with all bands and valleys, is 8.79 mₑ. Two bands of one spin meet at the edge, to within 5 meV.", "Holes: 6.70 mₑ in the ab plane and 58 along c, with a harmonic mean of 9.51. Their density-of-states mass, with all bands and valleys, is 14.0 mₑ. At the edge's own wavevector, the next band of its spin lies 0.15 eV lower. Among the states within 0.1 eV of the edge, that vertical distance falls to zero.", "The gap of these bands, 0.64 eV, is well under HSE06's, 2.29, but HSE06 can overstate the gaps of such compounds, so either may be the nearer.", "The magnetic cell is twice as large as the crystal's primitive cell. That folds the bands, so the next band can be the same one, brought from another wavevector.", "The remaining notes are on the crystal's structure and ground state.", "The ground state's band edges weren't searched for again with spin–orbit coupling, so its gap with that may be too wide.", "Without a U, the gap in r²SCAN of a compound with moments on an open d shell can be several times too narrow."], "on_the_method": {"known_error": "We have no test on magnets or on bands as narrow as its electrons' and holes', whose masses depend strongly on the functional, and whose real carriers often hop as small polarons."}}, "run_times": {"this_property": ["r²SCAN single point with band energies, 6 runs (36 atoms, 100 k-points, spin-polarised): from 31 s (bands at 2 k-points) to 7.0 min (bands at 320 k-points) on 16 vCPUs (AMD EPYC), summing to 18 min.", "BoltzTraP2, band interpolation and Boltzmann transport (36 atoms, 14 bands, 205 irreducible k-points): 5 s on 4 vCPUs (AMD EPYC).", "Together these used 4.7 vCPU-hours."]}}